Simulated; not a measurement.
{"formula": "V5W2Mo4", "space_group": "C2/m", "property": "orbital make-up of the electronic states", "method": {"name": "r²SCAN, with Löwdin's projections of the states", "program": "our DFT code", "known_error": "In our tests on 61 crystals, our DFT code and VASP agreed within 0.05 eV on a centre and 1 point on a share nine times in ten, but another choice of orbitals often changes a share by 10 to 60% of itself, and typically moves a centre by 0.1 eV, or by 0.3 for an early metal's d and 0.7 for a metal's p."}, "notes": ["Our DFT code projects the states on free atoms' orbitals, made orthogonal by Löwdin's method, and our own script averages over energy, so counts and shares are approximate.", "A shell's centre is the mean energy of the middle 80% of its filled states, over all its element's atoms, and its marks are the means around their 10% and 90% points. Its count includes its share of the bonds, so a formally empty shell has one too.", "Energies are from the Fermi level, and states are counted down to −17 eV. A shell may have gaps between its marks, so its centre is a mean and needn't be a level. Weight in a distant band can pull a mark far out, and the centre too.", "Densities of states are of both spins, and are converged to about 5%, except beside narrow peaks and in dips. Those at the Fermi level are averaged over about 0.1 eV, so beside a steep edge they take in its tail.", "The rest of the states lies in shells that aren't named, such as most elements' outer s, or in no orbital, as between the atoms. Most metals' empty p shells aren't projected on, so their neighbours' counts and shares take in part of that weight.", "These states are calculated without spin–orbit coupling, which would split W 5d."], "values": {"filled_shells": {"V 3d": {"electrons_per_atom": 3.9, "centre_eV": -1.47, "lower_mark_eV": -3.4, "upper_mark_eV": -0.3}, "W 5d": {"electrons_per_atom": 5.0, "centre_eV": -2.62, "lower_mark_eV": -4.5, "upper_mark_eV": -0.7}, "Mo 4d": {"electrons_per_atom": 5.3, "centre_eV": -2.42, "lower_mark_eV": -4.2, "upper_mark_eV": -0.8}}, "states_at_the_fermi_level_per_eV_per_atom": 0.7, "mean_states_per_eV_per_atom_in_ranges_from_the_fermi_level": {"−1.5 to 0 eV": 1.34, "−0.3 to 0 eV": 0.94, "0 to 0.3 eV": 0.57, "0 to 1.5 eV": 0.61}, "shares_at_the_fermi_level_percent": {"V 3d": 56, "Mo 4d": 19, "W 5d": 9, "the rest": 16}, "states_at_the_fermi_level_per_eV_per_atom_of_its_element": {"V 3d": 0.86, "W 5d": 0.35, "Mo 4d": 0.36}}, "structure": {"cell": {"a": 15.712, "b": 3.081, "c": 6.852, "beta": 105.03}, "sites": [["V", "2a", 0, 0, 0], ["V", "4i", 0.1801, 0, 0.9101], ["V", "4i", 0.4549, 0, 0.274], ["W", "4i", 0.274, 0, 0.3581], ["Mo", "4i", 0.0888, 0, 0.4527], ["Mo", "4i", 0.3656, 0, 0.8262]], "relaxed_in": "r²SCAN", "starting_structure": "a calculated one from the Alexandria database"}, "ground_state": {"method": "r²SCAN", "program": "our DFT code", "energy_above_hull_meV_per_atom": 27, "magnetic_order": "none"}, "notes_on_the_results": {"notes": ["Within 1.5 eV of the Fermi level the density of states, per eV and atom and averaged over about 0.1 eV, is highest (1.60) at −1.45 eV. Within 1.5 eV of the Fermi level it is lowest (0.46) at +0.70 eV."]}, "run_times": {"this_property": ["Our DFT code, r²SCAN single point with density of states (11 atoms, 864 k-points, 4,840-point k-mesh for the density of states): 92 s on 16 vCPUs (AMD EPYC)."]}}